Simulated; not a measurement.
{"formula": "Cs2Sb2OF10", "space_group": "P2/c", "property": "refractive index and optical absorption", "method": {"name": "r²SCAN by independent particles, moved to HSE06's gap, without excitons, local fields, phonons or spin–orbit coupling", "program": "dft", "known_error": "In our tests on 54 crystals with direct gaps over 1.2 eV, it missed the refractive index measured below the gap by 3% on average, while Abbe numbers were about a quarter too high, and absorption near the edge was often only half the measured."}, "notes": ["If p, d or f levels of Sb form a band edge, spin–orbit coupling mixes them, which can brighten a weak or forbidden transition, though not one that parity forbids, and can shrink the spread between polarisations.", "The onsets share the error of HSE06's gap. In our tests on 19 crystals other than halides to which it gave over 6 eV, HSE06 missed the measured gap, mostly an edge of absorption, by 0.65 eV on average, and was usually too narrow.", "The remaining notes are on the crystal's structure and ground state.", "The gap of a halide in r²SCAN is typically 25 to 35% too narrow, by our tests."], "values": {"refractive_index_at_long_wavelengths": 1.48, "electronic_permittivity": 2.19, "refractive_index_at_589_nm": 1.49, "refractive_index_at_589_nm_by_polarisation": {"along b": 1.48, "at 38° from c": 1.48, "at 48° from a": 1.5}, "birefringence_at_long_wavelengths": 0.015, "birefringence_at_589_nm": 0.016, "abbe_number": 78, "onset_of_direct_absorption_at_1_per_μm_eV": 6.66, "onset_above_band_gap_eV": 0.3, "onset_of_direct_absorption_at_10_per_μm_eV": 7.88, "direct_absorption_at_589_nm_per_μm": 0, "efficiency_of_an_ideal_solar_cell_0.5_μm_thick_by_direct_absorption_percent": 0.0}, "structure": {"cell": {"a": 7.474, "b": 5.232, "c": 13.978, "beta": 100.27}, "sites": [["Cs", "4g", 0.2624, 0.1041, 0.0908], ["Sb", "4g", 0.2075, 0.4861, 0.8327], ["O", "2e", 0, 0.3649, 0.25], ["F", "4g", 0.082, 0.1849, 0.8595], ["F", "4g", 0.142, 0.3638, 0.4467], ["F", "4g", 0.2909, 0.3417, 0.7237], ["F", "4g", 0.3467, 0.2161, 0.3177], ["F", "4g", 0.4171, 0.3475, 0.9141]], "relaxed_in": "r²SCAN", "starting_structure": "a calculated one from the Materials Project"}, "ground_state": {"method": "r²SCAN", "program": "dft", "energy_above_hull_meV_per_atom": 0, "magnetic_order": "none"}, "notes_on_the_results": {"notes": ["Every transition is moved up by 1.27 eV, which makes the least direct gap 6.39 eV, as in HSE06. The band gap in HSE06 is 6.36 eV, and without phonons nothing is absorbed between the two.", "The transition across r²SCAN's least direct gap, at Γ, is weak: its Kane energy 2|p|²/m is 0.18 eV, as a mean over polarisations. That is summed over the 2 transitions within about 0.03 eV of the lowest. The first transition at that point whose mean Kane energy is 1 eV or more lies 1.20 eV higher.", "Some polarisation reaches 1 per μm at 6.44 eV, and at 7.66 eV all of them do, a spread of 1.22 eV. The first polarisation lies at 32° from c and the last at 24° from c, 8° apart. In between, the strongest absorption falls back to 0.55 per μm, at 7.48 eV.", "Up to 13 eV, the mean ε₂, smoothed, has 5 peaks, of which the lowest in energy and the most prominent are 0.29 at 7.1 eV, 1.4 at 8.3 eV, 0.74 at 9.7 eV and 1.3 at 11.1 eV."]}, "run_times": {"this_property": ["HSE06 single point with band energies (30 atoms, 12 k-points, bands at 6 k-points): 43 s on 16 vCPUs (AMD EPYC).", "r²SCAN single point with independent-particle optics, 2 runs (30 atoms, 36 k-points): 20 s (1 k-point for the optics, 64 empty bands) and 4.7 min (107 empty bands) on 16 vCPUs (AMD EPYC).", "Together these used 91 vCPU-minutes."]}}